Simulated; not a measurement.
{"formula": "Na3AlTe3", "space_group": "P2_1/c", "property": "relaxed structure and formation energy", "method": {"name": "r²SCAN+rVV10", "program": "dft", "known_error": "On compounds with a large volume per atom in our tests, it missed measured formation enthalpies by 0.06 eV per atom and volumes by 1.7% on average. Its competing phases and elements may have used any of our builds. Put on one zero, their energies agreed within 0.13 meV per atom in nine of ten, but about one magnetic run in fifty ended in another state."}, "notes": ["A learned potential took the relaxation's first steps, and DFT finished it. No distortion of lower symmetry was looked for, except any that an order of spins or orbitals brings, so the crystal may be unstable against one.", "The values with spin–orbit coupling rest on a further run, with no atom moved. All the others leave it out.", "The hull is built from a list of measured and predicted phases of these elements, in the same method. Most of those were relaxed by a learned potential and then loosely by DFT, which in a few left the potential's cell as it was.", "A label such as Na1 counts that element's sites, in the structure's order.", "The formation energy is relative to bcc Na, fcc Al and trigonal Te.", "Our list of phases has no other structure of this formula, so none was compared.", "The gap in r²SCAN+rVV10 is typically 20 to 30% too narrow, by our tests."], "structure": {"cell": {"a": 7.985, "b": 7.659, "c": 16.028, "beta": 119.23}, "sites": [["Na", "4e", 0.0533, 0.0184, 0.276], ["Na", "4e", 0.28, 0.5017, 0.6049], ["Na", "4e", 0.3192, 0.0035, 0.5971], ["Al", "4e", 0.3335, 0.6398, 0.4169], ["Te", "4e", 0.0386, 0.7426, 0.9237], ["Te", "4e", 0.3449, 0.2101, 0.9258], ["Te", "4e", 0.3432, 0.7386, 0.266]], "relaxed_in": "r²SCAN+rVV10", "before_relaxation": {"source": "a measured one from the Crystallography Open Database", "space_group": "P2_1/c", "cell": {"a": 8.062, "b": 7.756, "c": 16.202, "beta": 119.47}, "sites": [["Na", "4e", 0.058, 0.0229, 0.2813], ["Na", "4e", 0.2735, 0.5008, 0.6066], ["Na", "4e", 0.3157, 0.0007, 0.6005], ["Al", "4e", 0.3362, 0.6406, 0.4183], ["Te", "4e", 0.0458, 0.7424, 0.9256], ["Te", "4e", 0.345, 0.2024, 0.9257], ["Te", "4e", 0.3455, 0.7419, 0.2699]]}}, "values": {"formation_energy_eV_per_atom": -0.957, "energy_above_hull_meV_per_atom": 0, "cohesive_energy_eV_per_atom": 3.05, "band_gap_eV": 2.52, "gap_is_direct": false, "least_direct_gap_eV": 2.63, "density_g_per_cm3": 3.72, "volume_Å3_per_atom": 30.55, "magnetic_order": "none", "formation_energy_with_spin_orbit_eV_per_atom": -0.95, "band_gap_with_spin_orbit_eV": 2.43, "least_direct_gap_with_spin_orbit_eV": 2.55, "dimensions_of_bonding": 3, "is_polar": false, "nearest_neighbours_Å": {"Al–Te": 2.57, "Na–Te": 3.08}, "neighbours": {"Na1": "6 Te at 3.14 to 3.69 Å and 1 Al at 3.26 Å [NaTe₆ octahedron, uneven bonds, angles 75 to 101°]", "Na2": "6 Te at 3.08 to 3.63 Å and 2 Al at 3.41 and 3.45 Å [NaTe₆ octahedron, uneven bonds, angles 69 to 109°]", "Na3": "6 Te at 3.19 to 3.65 Å [NaTe₆ octahedron, uneven bonds, angles 78 to 97°]", "Al": "4 Te (2 at 2.57, 1 at 2.63 and 1 at 2.68 Å) and 1 Na at 3.26 Å [AlTe₄ tetrahedron, angles 99 to 113°]", "Te1 and Te3": "1 Al at 2.57 Å and 6 Na at 3.08 to 3.44 Å", "Te2": "2 Al at 2.63 and 2.68 Å (81° apart) and 6 Na at 3.17 to 3.69 Å"}, "shortest_distances_of_other_pairs_Å": {"Al–Al": 3.44, "Na–Na": 3.84}, "lowest_mixture_of_other_formulas": [{"formula": "NaAlTe2", "space_group": "I4/mcm", "share_of_atoms": 0.571, "formation_energy_eV_per_atom": -0.811, "structure_is_from": "the Materials Project"}, {"formula": "Na2Te", "space_group": "Fm-3m", "share_of_atoms": 0.429, "formation_energy_eV_per_atom": -1.104, "structure_is_from": "the Materials Project"}], "energy_above_that_mixture_meV_per_atom": -20}, "measured": ["Measured at an unlisted temperature: a = 8.062 Å, b = 7.756 Å, c = 16.202 Å and β = 119.47° (Eisenmann and Hofmann, Zeitschrift für Kristallographie 197, 139, 1991; COD 8104497). The relaxed volume is 3.0% smaller. In the measured cell, the relaxed fractional coordinates put every atom within 0.09 Å of its measured place.", "Measured: volume 31.50 Å³/atom (diffraction)."], "notes_on_the_results": {"notes": ["Through its 6 Te, Na1 shares faces with 2 Na and 1 Al, edges with 6 Na and 1 Al, and corners with 12 Na (Na–Te–Na 114 to 150°) and 3 Al. Through its 6 Te, Na2 shares faces with 2 Na and 2 Al, edges with 6 Na, and corners with 12 Na (Na–Te–Na 114 to 146°) and 2 Al. Through its 6 Te, Na3 shares faces with 2 Na, edges with 6 Na and 2 Al, and corners with 12 Na (Na–Te–Na 115 to 150°) and 4 Al. Through its 4 Te, Al shares faces with 3 Na, edges with 3 Na and 1 Al, and corners with 9 Na.", "No moments survive from a start with parallel spins.", "The band gap is indirect, from a point near k = (0.36, 0, −0.29) to a point near k = (0.36, 0.4, −0.38). The least direct gap lies at a point near k = (0.36, 0.3, −0.34). Here k is in the reciprocal axes of the conventional cell."]}, "run_times": {"relaxation_and_ground_state": ["The learned potential PET-MAD, first guess at the structure, which DFT may not use (28 atoms): 13 s on 4 vCPUs (Intel Xeon).", "r²SCAN+rVV10 single point, 3 runs (28 atoms): from 26 s (8 k-points) to 70 s (48 k-points) on 4 vCPUs (Intel Xeon), summing to 2.4 min.", "r²SCAN+rVV10 relaxation (28 atoms, 12 k-points, 5 steps): 18 s on 4 vCPUs (AMD EPYC 9R45).", "r²SCAN+rVV10 single point with band energies, 4 runs (28 atoms, 12 k-points): from 35 s (bands at 28 k-points) to 2.0 min (bands at 45 k-points) on 4 vCPUs (Intel Xeon), summing to 4.9 min.", "r²SCAN+rVV10+SOC single point with band energies (28 atoms, 8 k-points, bands at 13 k-points): 4 s on one H100 GPU.", "Together these used 31 vCPU-minutes and 4 s of an H100."]}}